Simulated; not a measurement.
{"formula": "HfTa2Sn", "space_group": "P2_1/m", "property": "Bader charges", "method": {"name": "r²SCAN, with Bader's analysis of the density", "program": "our DFT code", "known_error": "In our tests on over 100 crystals, our DFT code's and VASP's mean charges of an element differed by 0.01 e in the median, and by about 0.3 e at most, in perchlorates, where our DFT code's match a calculation with all the electrons."}, "notes": ["A Bader charge is not an oxidation state: in a salt it's usually smaller, and in an alloy it also counts how the atoms share the space.", "Our own script averages the atoms' charges, and gives any maximum of the density on a bond between two like atoms of a non-metal or metalloid to those atoms.", "Electrons between the atoms, as in an electride, count as an atom's unless the density has a maximum there.", "The values leave out spin–orbit coupling."], "structure": {"cell": {"a": 4.337, "b": 3.694, "c": 10.268, "beta": 101.51}, "sites": [["Hf", "2e", 0.1812, 0.25, 0.3845], ["Ta", "2e", 0.5523, 0.25, 0.1094], ["Ta", "2e", 0.9442, 0.25, 0.8832], ["Sn", "2e", 0.3458, 0.25, 0.6739]], "relaxed_in": "r²SCAN", "starting_structure": "a calculated one from the Alexandria database"}, "values": {"mean_charges_e": {"Hf": 1.26, "Ta": 0.15, "Sn": -1.56}, "mean_basin_volumes_Å3": {"Hf": 17.0, "Ta": 18.3, "Sn": 27.0}}, "ground_state": {"method": "r²SCAN", "program": "our DFT code", "energy_above_hull_meV_per_atom": 49, "magnetic_order": "none"}, "run_times": {"this_property": ["Our DFT code, r²SCAN single point with Bader charges (8 atoms, 540 k-points): 24 s on 16 vCPUs (AMD EPYC)."]}}